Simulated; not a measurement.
{"formula": "Sr3In(BO3)3", "space_group": "R-3", "property": "elastic stiffness", "method": {"name": "r²SCAN, from the stresses under strains of about 1% with the atoms relaxed, at 0 K", "program": "dft", "known_error": "In our tests of r²SCAN on semiconductors and insulators without moments, the bulk modulus was typically 6% from the measured one (167 crystals), and the shear modulus 4%, mostly too high (57)."}, "notes": ["The constants are the independent ones, in Voigt's notation, with x along a and y in the plane of a and b.", "The first three moduli are a polycrystal's, as Hill's means of Reuss's and Voigt's bounds, and they give the sound speeds and the Debye temperature. The hydrostatic bulk modulus is a single crystal's, in the limit of zero pressure. The minimum conductivity is Cahill's estimate of what vibrations alone would carry in the same solid fully disordered, at high temperature, and isn't the crystal's.", "An elastically stable crystal can still have unstable vibrations.", "The remaining notes are on the crystal's structure and ground state.", "The gap in r²SCAN is typically 20 to 30% too narrow, by our tests."], "structure": {"cell": {"a": 12.188, "c": 9.195}, "sites": [["Sr", "18f", 0.0398, 0.4696, 0.3071], ["In", "3a", 0, 0, 0], ["In", "3b", 0, 0, 0.5], ["B", "18f", 0.0566, 0.1944, 0.2348], ["O", "18f", 0.0055, 0.2634, 0.1825], ["O", "18f", 0.0327, 0.8768, 0.1457], ["O", "18f", 0.0518, 0.1711, 0.383]], "relaxed_in": "r²SCAN", "starting_structure": "a calculated one from the Materials Cloud three-dimensional crystals database, as copied in the data set Massive Atomic Diversity"}, "values": {"bulk_modulus_GPa": 89.5, "shear_modulus_GPa": 46.6, "young_modulus_GPa": 119, "poisson_ratio": 0.28, "elastically_stable": true, "elastic_constants_GPa": {"C11": 136, "C12": 51.8, "C13": 60.9, "C33": 201, "C44": 49.5, "C14": -2.1, "C15": 10.9}, "density_g_per_cm3": 4.67, "hydrostatic_bulk_modulus_GPa": 87.8, "bulk_modulus_bounds_GPa": [87.8, 91.2], "shear_modulus_bounds_GPa": [44.9, 48.3], "universal_anisotropy_index": 0.41, "bulk_over_shear_modulus": 1.92, "young_moduli_along_x_y_z_GPa": [104, 104, 162], "linear_compressibilities_along_x_y_z_per_TPa": [4.61, 4.61, 2.18], "longitudinal_sound_speed_km_per_s": 5.7, "transverse_sound_speed_km_per_s": 3.16, "mean_sound_speed_km_per_s": 3.52, "debye_temperature_K": 454, "minimum_lattice_thermal_conductivity_W_per_m_K": 1.3}, "ground_state": {"method": "r²SCAN", "program": "dft", "energy_above_hull_meV_per_atom": 0, "magnetic_order": "none"}, "run_times": {"this_property": ["r²SCAN relaxation in a fixed cell for the elastic constants, 5 runs (32 atoms, 4×4×4 k-mesh): from 14 s (4 steps) to 64 s (5 steps) on 16 vCPUs, summing to 3.0 min."]}}